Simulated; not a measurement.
{"formula": "CuMnCr2O6", "space_group": "R3", "property": "relaxed structure and formation energy", "method": {"name": "r²SCAN+U (U = 1.7 eV on Mn and 1 eV on Cr)", "program": "dft", "known_error": "On oxides and halides with a U in our tests, it missed measured formation enthalpies by 0.03 eV per atom and volumes by 1% on average. Its competing phases and elements may have used any of our builds. Put on one zero, their energies agreed within 0.13 meV per atom in nine of ten, but about one magnetic run in fifty ended in another state."}, "notes": ["A learned potential took the relaxation's first steps, and DFT finished it. No distortion of lower symmetry was looked for, except any that an order of spins or orbitals brings, so the crystal may be unstable against one.", "The hull is built from a list of measured and predicted phases of these elements, in the same method. Most of those were relaxed by a learned potential and then loosely by DFT, which in a few left the potential's cell as it was.", "The energies of the metals with a U, and of O₂, F₂ and Cl₂, each have a shift that is fitted to measured formation enthalpies.", "A label such as Cr1 counts that element's sites, in the structure's order.", "The formation energy is relative to fcc Cu, Mn's fitted energy, Cr's fitted energy and O₂'s fitted energy.", "Our list of phases has no other structure of this formula, so none was compared.", "r²SCAN binds monovalent Cu in oxides too weakly against divalent Cu and the metal, by about 0.1 eV for each Cu atom in our test against measurement. So it makes Cu₂O unstable against CuO and Cu, though the real one is stable.", "r²SCAN+U can choose the wrong magnetic order, or give one to a crystal that really has none."], "caution": "Some of these results are doubtful; see the notes after them.", "structure": {"cell": {"a": 4.974, "c": 13.543}, "sites": [["Cu", "3a", 0, 0, 0], ["Mn", "3a", 0, 0, 0.4896], ["Cr", "3a", 0, 0, 0.2924], ["Cr", "3a", 0, 0, 0.7975], ["O", "9b", 0.0124, 0.3008, 0.3951], ["O", "9b", 0.0225, 0.6732, 0.5564]], "relaxed_in": "r²SCAN+U (U = 1.7 eV on Mn and 1 eV on Cr)", "before_relaxation": {"source": "a calculated one from the Alexandria database", "space_group": "R3", "cell": {"a": 5.059, "c": 13.757}, "sites": [["Cu", "3a", 0, 0, 0], ["Mn", "3a", 0, 0, 0.4925], ["Cr", "3a", 0, 0, 0.2945], ["Cr", "3a", 0, 0, 0.7985], ["O", "9b", 0.0088, 0.3004, 0.3965], ["O", "9b", 0.0256, 0.6718, 0.5592]]}}, "values": {"formation_energy_eV_per_atom": -1.883, "energy_above_hull_meV_per_atom": 24, "band_gap_eV": 0.0, "states_at_fermi_level_per_eV_per_atom": 0.11, "unenhanced_sommerfeld_coefficient_mJ_per_K2_per_mol_of_atoms": 0.26, "density_g_per_cm3": 5.47, "volume_Å3_per_atom": 9.67, "magnetic_order": "ferrimagnetic", "kind_of_order_is_decided_in_this_method": true, "net_moment_μB_per_formula_unit": 8.0, "dimensions_of_bonding": 3, "is_polar": true, "nearest_neighbours_Å": {"Mn–O": 1.91, "Cr–O": 1.96, "Cu–O": 1.99}, "neighbours": {"Cu": "6 O (3 at 1.99 and 3 at 2.16 Å) [CuO₆ octahedron, angles 78 to 104°]", "Mn": "6 O (3 at 1.91 and 3 at 1.95 Å) [MnO₆ octahedron, angles 81 to 99°]", "Cr1": "6 O (3 at 1.97 and 3 at 2.02 Å) [CrO₆ octahedron, angles 78 to 99°]", "Cr2": "6 O (3 at 1.96 and 3 at 2.00 Å) [CrO₆ octahedron, angles 83 to 99°]", "O1": "1 Mn at 1.95 Å, 2 Cr at 1.96 and 2.02 Å and 1 Cu at 1.99 Å", "O2": "1 Mn at 1.91 Å, 2 Cr at 1.97 and 2.00 Å and 1 Cu at 2.16 Å"}, "shortest_distances_of_other_pairs_Å": {"Mn–Cr": 2.67, "Cu–Cr": 2.74, "Cu–Mn": 3.57, "Cr–Cr": 3.61}, "lowest_mixture_of_other_formulas": [{"formula": "Cr2O3", "space_group": "R-3c", "share_of_atoms": 0.5, "formation_energy_eV_per_atom": -2.375, "structure_is_from": "the Materials Project"}, {"formula": "MnO2", "space_group": "P4_2/mnm", "share_of_atoms": 0.3, "formation_energy_eV_per_atom": -1.836, "structure_is_from": "the Materials Project"}, {"formula": "CuO", "space_group": "C2/c", "share_of_atoms": 0.2, "formation_energy_eV_per_atom": -0.845, "structure_is_from": "the Materials Project"}], "energy_above_that_mixture_meV_per_atom": 24}, "notes_on_the_results": {"notes": ["The states at the Fermi level are averaged over about 0.1 eV. Its bands overlap so little that this average may be what gives it most of them, so they and the Sommerfeld coefficient are only rough.", "Through its 6 O, Cu shares a face with 1 Cr, edges with 3 Cr, and corners with 6 Mn and 3 Cr. Through its 6 O, Mn shares a face with 1 Cr, edges with 3 Cr, and corners with 6 Cu and 3 Cr. Through its 6 O, Cr1 shares a face with 1 Mn, edges with 3 Cu, and corners with 3 Mn and 6 Cr (Cr–O–Cr 131 to 137°). Through its 6 O, Cr2 shares a face with 1 Cu, edges with 3 Mn, and corners with 3 Cu and 6 Cr (Cr–O–Cr 131 to 137°).", "In its magnetic order, a distortion strains the crystal by up to 1.6% and shifts atoms by up to 0.05 Å, which is averaged out in the structure that is given. Before that averaging, Cu has 6 O at 1.94 to 2.25 Å; Cr1 has 6 O at 1.94 to 2.06 Å; Mn has 6 O at 1.89 to 1.96 Å.", "Occupations of the d shells' natural orbitals, out of 1 for each spin, with U = 1 eV on Cr and 1.7 eV on Mn: Mn, majority 0.99 × 3, 0.57, 0.56 and minority 0.29, 0.28, 0.12, 0.11, 0.10; Cr1, majority 0.98, 0.96 × 2, 0.33, 0.32 and minority 0.23, 0.22, 0.10, 0.08 × 2; Cr2, majority 0.97, 0.96, 0.95, 0.33, 0.32 and minority 0.24, 0.23, 0.10, 0.09 × 2.", "The electrons with a U may settle in several states, and this is the lowest that a search found in this cell.", "It has no gap, as the valence and conduction bands overlap, by at least 0.10 eV.", "The crystal comes out as a metal with its U, which suits insulators: a U favours moments, and an order of charges or orbitals that would open a gap can be missed."]}, "run_times": {"relaxation_and_ground_state": ["The learned potential PET-OMat, first guess at the structure, which DFT may not use (10 atoms): 8 s on 4 vCPUs (AMD EPYC).", "r²SCAN+U single point, 14 runs (10 atoms): from 9 s (98 k-points, spin-polarised) to 29 s (120 k-points, spin-polarised) on 4 vCPUs (AMD EPYC), summing to 4.6 min.", "r²SCAN+U single point, 39 runs (spin-polarised): from 14 s (10 atoms, 294 k-points, light settings) to 57 s (20 atoms, 450 k-points) on 16 vCPUs (AMD EPYC), summing to 14 min.", "r²SCAN+U search for the lowest filling of the orbitals, 3 runs (10 atoms, 3×3×3 k-mesh, spin-polarised, light settings): 17 to 21 s each on 4 vCPUs (AMD EPYC), summing to 56 s.", "r²SCAN+U single point, 5 runs (10 atoms, 98 k-points, spin-polarised): 26 to 70 s each on 4 vCPUs (AMD EPYC), summing to 5.0 min.", "r²SCAN+U relaxation (10 atoms, 432 k-points, spin-polarised, 20 steps): 26 min on 16 vCPUs (AMD EPYC).", "r²SCAN+U relaxation, 7 runs (spin-polarised): from 50 s (10 atoms, 900 k-points, 2 steps) to 1.7 min (10 atoms, 448 k-points, 11 steps) on 16 vCPUs (AMD EPYC), summing to 8.4 min.", "r²SCAN+U single point with band energies, 5 runs (10 atoms, 900 k-points, spin-polarised): from 41 s (bands at 14 k-points) to 61 s (bands at 531 k-points) on 16 vCPUs (AMD EPYC), summing to 4.2 min.", "Together these used 14 vCPU-hours."]}}